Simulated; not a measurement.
{"formula": "Ba3Cu4Zn2", "space_group": "C2/m", "property": "plasma frequency and Fermi velocity", "method": {"name": "r²SCAN", "program": "The DFT code and BoltzTraP2 26.3.1", "known_error": "In our tests on 28 metals, its plasma frequencies missed the measured ones by 13% in the median and were mostly too high, most of all in the magnets Fe and FeSn, at 1.7 and 2.6 times the measured."}, "notes": ["BoltzTraP2 interpolated the bands from 1876 irreducible k-points. The sums over the Fermi surface are at 300 K, without spin–orbit coupling. The plasma frequency is Drude's, unscreened. All electrons are taken to have one mean free path λ, which isn't calculated. Correlations that make electrons heavier are left out."], "structure": {"cell": {"a": 11.455, "b": 4.31, "c": 9.388, "beta": 99.72}, "sites": [["Ba", "2a", 0, 0, 0], ["Ba", "4i", 0.3888, 0, 0.6157], ["Cu", "4i", 0.1239, 0, 0.691], ["Cu", "4i", 0.2598, 0, 0.9298], ["Zn", "4i", 0.3057, 0, 0.2027]], "relaxed_in": "r²SCAN", "starting_structure": "a calculated one from the Alexandria database"}, "values": {"plasma_frequency_eV": 3.02, "rms_fermi_velocity_1e5_m_per_s": 3.9, "resistivity_times_mean_free_path_1e-16_ohm_m2": 23.2, "lowest_plasma_frequency_eV": 2.11, "highest_plasma_frequency_eV": 3.81, "resistivity_times_mean_free_path_along_best_axis_1e-16_ohm_m2": 17.0, "resistivity_times_mean_free_path_along_worst_axis_1e-16_ohm_m2": 38.6}, "ground_state": {"method": "r²SCAN", "program": "dft", "energy_above_hull_meV_per_atom": 35, "magnetic_order": "none"}, "notes_on_the_results": {"notes": ["The plasma frequency is 3.81 eV along b, 2.89 normal to the ab plane and 2.11 along a, with a root mean square of 3.02. On their own k-mesh, these sums have 0.58 states per eV and atom at the Fermi level.", "The resistivity times λ is 17.0 × 10⁻¹⁶ Ω m² along b, 22.5 at 3° from the normal to the ab plane and 38.6 at 3° from a, with a harmonic mean of 23.2."]}, "run_times": {"this_property": ["r²SCAN single point with band energies, 8 runs (9 atoms, 200 k-points): from 13 s (bands at 112 k-points) to 29 s (bands at 938 k-points) on 16 vCPUs (AMD EPYC), summing to 3.0 min.", "BoltzTraP2, band interpolation and Boltzmann transport, 4 runs (9 atoms, 6 bands): from 2 s (112 irreducible k-points) to 17 s (1,876 irreducible k-points) on 4 vCPUs (AMD EPYC), summing to 27 s.", "Together these used 49 vCPU-minutes."]}}